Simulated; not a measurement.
{"formula": "Y2Ti2O7", "space_group": "Cmc2_1", "property": "Pockels effect", "method": {"name": "r²SCAN perturbation theory for χ⁽²⁾, the Raman tensors, the Born charges and the vibrations at Γ, in a clamped cell at 0 K and at low optical frequency", "program": "The DFT code, with our own scripts for combining those by Veithen, Gonze and Ghosez's formula", "known_error": "In our tests on ten bulk crystals with gaps over 1.5 eV in r²SCAN, a main entry was typically 16% from the measured one and 0.6 to 1.3 times it, but three or four times off against films of AlN and GaN, and other entries were rougher."}, "notes": ["r is in Voigt's notation, with x, y and z along a, b and c. Symmetry gives the entries that aren't listed, and all change sign in the inverted crystal.", "Each largest value is over all polarisations of the light and directions of the field. The field's sense, which isn't given, is the one that makes r positive, and its parts' signs follow that.", "A field E changes the refractive index n by −n³rE/2.", "A direction in square brackets is a lattice vector's.", "The remaining notes are on the crystal's structure and ground state.", "In a wide-gap oxide of Ti, V, Nb, Ta, Mo or W, the gap in r²SCAN is typically 0 to 15% below the measured edge of absorption, by our tests."], "caution": "The crystal's structure or ground state is in some doubt; see the notes after the results.", "structure": {"cell": {"a": 3.704, "b": 25.003, "c": 5.611}, "sites": [["Y", "4a", 0, 0.0472, 0], ["Y", "4a", 0, 0.206, 0.4433], ["Ti", "4a", 0, 0.3377, 0.5011], ["Ti", "4a", 0, 0.4338, 0.0271], ["O", "4a", 0, 0.046, 0.5845], ["O", "4a", 0, 0.1476, 0.0683], ["O", "4a", 0, 0.2771, 0.707], ["O", "4a", 0, 0.2982, 0.235], ["O", "4a", 0, 0.3711, 0.8945], ["O", "4a", 0, 0.4113, 0.3652], ["O", "4a", 0, 0.4789, 0.7551]], "relaxed_in": "r²SCAN", "starting_structure": "a guess, made by putting other elements into another crystal's structure, and relaxing or resizing it with learned potentials"}, "values": {"largest_r_pm_per_V": 10.6, "largest_n3r_pm_per_V": 112, "largest_n3r_over_the_permittivity_along_the_field_pm_per_V": 4.52, "of_the_largest_r": {"light_polarised": "at θ = 37° from z and φ = 0° from x", "field": "at θ = 39° from z and φ = 0° from x", "electrons_part_pm_per_V": 1.72, "ions_part_pm_per_V": 8.88, "clamped_permittivity_along_the_field": 25.3, "vibrations_that_give_most": [{"frequency_cm-1": 316, "part_pm_per_V": 1.67, "kinetic_energy": "55% on O and 45% on Ti"}]}, "of_the_largest_n3r_over_the_permittivity": {"light_polarised": "along [101]", "field": "at θ = 26° from z and φ = 0° from x", "refractive_index": 2.19, "r_pm_per_V": 10.4, "electrons_part_pm_per_V": 1.62, "ions_part_pm_per_V": 8.75, "clamped_permittivity_along_the_field": 24.2, "vibrations_that_give_most": [{"frequency_cm-1": 316, "part_pm_per_V": 1.12, "kinetic_energy": "55% on O and 45% on Ti"}, {"frequency_cm-1": 193, "part_pm_per_V": 1.05, "kinetic_energy": "41% on O, 33% on Y and 25% on Ti"}]}, "r_pm_per_V": {"r33": -9.36, "r51": -6.87, "r13": -6.38, "r42": 5.06, "r23": -1.28}, "electrons_parts_pm_per_V": {"r33": -1.27, "r51": -1.24, "r13": -1.19, "r42": 0.3, "r23": 0.3}, "ions_parts_pm_per_V": {"r33": -8.08, "r51": -5.64, "r13": -5.19, "r42": 4.76, "r23": -1.58}, "refractive_indices_for_light_polarised": {"along a": 2.218, "along b": 2.181, "along c": 2.178}}, "measured": ["Measured on Y2Ti2O7 (Fd-3m): refractive index 2.34 (quoted bulk value)."], "ground_state": {"method": "r²SCAN", "program": "dft", "energy_above_hull_meV_per_atom": 61, "magnetic_order": "none"}, "notes_on_the_results": {"notes": ["The electrons' response keeps r²SCAN's own gap, which is about 3.8 eV on its k-mesh, though a mesh can miss the band edges. The cell is clamped, as above its acoustic resonances, so the part that a piezoelectric strain adds is left out.", "The product n³r is largest for about the same light and field as r.", "The remaining notes are on the crystal's structure and ground state.", "The crystal lies 61 meV per atom above another structure of this formula, one built by analogy with a form of Nd₂Ti₂O₇, in space group P2_1.", "Another structure of this formula, a measured one (COD 4030878) in space group Fd-3m, lies 52 meV per atom below the crystal."]}, "run_times": {"this_property": ["r²SCAN DFPT Raman tensors and χ⁽²⁾ with their ground state (22 atoms, 15 k-points, 144-point k-mesh for the density and further k-points of its own for the field's response): 2.3 min on 16 vCPUs (Intel Xeon).", "r²SCAN DFPT Γ-point phonons, permittivity and Born charges with their ground state (22 atoms, 48 k-points, further k-points of its own for the field's response): 82 s on 16 vCPUs (Intel Xeon).", "r²SCAN DFPT Γ-point phonons with their ground state (22 atoms, 160 k-points): 3.1 min on 16 vCPUs (Intel Xeon).", "Together these used 1.8 vCPU-hours."]}}